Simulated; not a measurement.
{"series": "Crystals of M(dmap)2(Me) (dmap is CN(C)CC(C)[O-]; Me is [CH3-])", "what_changes": "the metal M, or the crystal's form", "about": "These values are gathered from the members' own records, and the series may have further members that aren't given here. A pair of members is compared in the methods that have both. The methods disagree on it if two put it in opposite orders, each by more than any stated margin, and it's otherwise too close to tell if one is within that margin. Signs are counted likewise. A percentage is null where the mean size is within the margin. Agreement between methods doesn't show that they're right.", "quantities": [{"quantity": "the static energy of sublimation, in kJ/mol", "methods_and_checks": ["Plane-wave PAW DFT in VASP 6.6.1, at 520 eV, without spin–orbit coupling. rev-vdW-DF2 relaxed the crystal, with its cell and in its starting symmetry unless a mode at Γ proved clearly unstable, and the free molecule. r²SCAN-D4, r²SCAN+rVV10 and, in all but the dearest crystals, PBE0-D4 are single points on those structures. The compound is taken to stay this crystal and to evaporate whole: melting, other crystal forms, the loss of a ligand and decomposition weren't calculated, so a value doesn't show that it can be sublimed. In a check against measurements, rev-vdW-DF2 met our marks for enthalpies and temperatures, but missed our mark for changes between like compounds. They're mostly halides, carbonyls, cyclopentadienyls and β-diketonates, with no amide or alkoxide. Some vibrations, single points and gases' shapes were redone after its first scores. On 69 measured crystals the enthalpy's mean error was 13% in rev-vdW-DF2, 13% in r²SCAN-D4, 19% in r²SCAN+rVV10 and 11% in PBE0-D4, with biases of +8%, +3%, +17% and +3%. Part of that is the measurements', as two of one compound differ by 13% on average, in the 39 that have several. In rev-vdW-DF2 the change between 92 like pairs was off by 14 kJ/mol (81% of its mean size), with the right sign in 40 of the 53 changes of 10 kJ/mol or more. On 29, the kelvins at which a measured pressure is reached were off by 8%, 12%, 8% and 12%, in that order of methods, and the pressures by a mean 1.0, 1.6, 1.0 and 1.7 powers of ten. For the 16 metal-organics, hypothetical packings included, log10 of the calculated pressure over the measured one averaged +1.2, +1.9, +0.1 and +2.4, and 9 M(acac)3's entropies of sublimation were 12 to 20% too high, which r²SCAN+rVV10's high enthalpies offset. Hypothetical packings were off by 24% in 25 enthalpies and 15% in 6 temperatures, in rev-vdW-DF2. The worst temperature, ZrBr4's, was off by -44%."], "members": [{"member": "Ga(dmap)2(Me) in P-1, COD 4326360", "rev-vdW-DF2": 108.3, "r²SCAN-D4": 101.1, "r²SCAN+rVV10": 113.8, "PBE0-D4": 95.7}, {"member": "In(dmap)2(Me) in P-1, hypothetical, packed as its analogue in COD 4326360", "rev-vdW-DF2": 107.9, "r²SCAN-D4": 99.0, "r²SCAN+rVV10": 113.0, "PBE0-D4": 94.8}], "agreement": {"margin": 2.0, "all methods": {"on_each_member's_sign": {"agree": 2, "disagree": 0}, "on_each_pair's_order": {"agree": 0, "disagree": 0, "too_close_to_tell": 1}}, "r²SCAN-D4 against rev-vdW-DF2": {"on_each_member's_sign": {"agree": 2, "disagree": 0}, "on_each_pair's_order": {"agree": 0, "disagree": 0, "too_close_to_tell": 1}, "mean_difference": -8.05, "mean_absolute_difference_as_percent_of_the_mean_size": 7.4, "mean_absolute_difference_in_changes_between_members_as_percent_of_their_mean_size": null}, "r²SCAN+rVV10 against rev-vdW-DF2": {"on_each_member's_sign": {"agree": 2, "disagree": 0}, "on_each_pair's_order": {"agree": 0, "disagree": 0, "too_close_to_tell": 1}, "mean_difference": 5.3, "mean_absolute_difference_as_percent_of_the_mean_size": 4.9, "mean_absolute_difference_in_changes_between_members_as_percent_of_their_mean_size": null}, "PBE0-D4 against rev-vdW-DF2": {"on_each_member's_sign": {"agree": 2, "disagree": 0}, "on_each_pair's_order": {"agree": 0, "disagree": 0, "too_close_to_tell": 1}, "mean_difference": -12.9, "mean_absolute_difference_as_percent_of_the_mean_size": 11.9, "mean_absolute_difference_in_changes_between_members_as_percent_of_their_mean_size": null}}}]}